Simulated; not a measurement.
{"formula": "Sc6HfS8", "space_group": "Fm-3m", "property": "plasma frequency and Fermi velocity", "method": {"name": "r²SCAN", "program": "The DFT code and BoltzTraP2 26.3.1", "known_error": "In our tests on 28 metals, its plasma frequencies missed the measured ones by 13% in the median and were mostly too high, most of all in the magnets Fe and FeSn, at 1.7 and 2.6 times the measured."}, "notes": ["BoltzTraP2 interpolated the bands from 1240 irreducible k-points. The sums over the Fermi surface are at 300 K, without spin–orbit coupling. The plasma frequency is Drude's, unscreened. All electrons are taken to have one mean free path λ, which isn't calculated. Correlations that make electrons heavier are left out."], "structure": {"cell": {"a": 10.366}, "sites": [["Sc", "24d", 0, 0.25, 0.25], ["Hf", "4a", 0, 0, 0], ["S", "8c", 0.25, 0.25, 0.25], ["S", "24e", 0.2504, 0, 0]], "relaxed_in": "r²SCAN", "starting_structure": "a calculated one from the Alexandria database"}, "values": {"plasma_frequency_eV": 4.49, "rms_fermi_velocity_1e5_m_per_s": 5.34, "resistivity_times_mean_free_path_1e-16_ohm_m2": 14.4}, "ground_state": {"method": "r²SCAN", "program": "dft", "energy_above_hull_meV_per_atom": 35, "magnetic_order": "none"}, "notes_on_the_results": {"notes": ["On their own k-mesh, these sums have 0.50 states per eV and atom at the Fermi level."]}, "run_times": {"this_property": ["r²SCAN single point with band energies, 2 runs (15 atoms, 6×6×6 k-mesh): 14 s (bands at 20 k-points) and 17 s (bands at 35 k-points) on 4 vCPUs (AMD EPYC).", "r²SCAN single point with band energies, 9 runs (15 atoms, 6×6×6 k-mesh): from 10 s (bands at 84 k-points) to 47 s (bands at 1,240 k-points) on 16 vCPUs (AMD EPYC), summing to 3.4 min.", "BoltzTraP2, band interpolation and Boltzmann transport, 6 runs (15 atoms, 8 bands): from 5 s (20 irreducible k-points) to 24 s (1,240 irreducible k-points) on 4 vCPUs (Intel Xeon), summing to 58 s.", "Together these used 60 vCPU-minutes."]}}